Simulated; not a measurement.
{"fragment": "MoF5", "formula": "MoF5", "covered_by": "CH3*, 8 in the cell, or 6.5 a nm²", "face": "tetragonal MoSi₂(112)", "about": "Part of a network of reactions for the thermal atomic layer deposition of MoSi2 on itself. The slab was cut from the crystal at rev-vdW-DF2's lattice (a = 3.215, c = 7.867 Å), and is 8.3 Å thick, with its lowest 57% of atoms held and Si outermost. In rev-vdW-DF2 it had the lowest surface energy of 19 endings of 9 low-index faces that aren't polar, each in its smallest cell, at chemical potentials midway between those of the film's equilibria with its two neighbouring solids. In rev-vdW-DF2's tests of this slab with Cl, CO and an adatom, a finer k-mesh than the energies' moved an energy of adsorption by up to 0.02 eV (1.8%), a wider cell (where the site was the same) by 0.03 eV (2.3%), and more held layers by 0.09 eV (7.4%), where the percentages are of those energies' mean size. Its outer atoms shift off their symmetric places, in patterns that lie within 0.02 eV a cell of one another. The film is taken to be this form of the crystal, though it may grow in another, or be amorphous.", "method": "Plane-wave PAW DFT in our DFT code. rev-vdW-DF2 made the structures and vibrations, from starts that learned potentials proposed, and r²SCAN+rVV10, optB88-vdW and RPBE are single points on those structures. optB88-vdW is close kin to rev-vdW-DF2, so their agreement shows little. RPBE has no dispersion, so it binds large fragments too weakly, to the slab and to each other. A star marks what is adsorbed. Energies are electronic, with no zero-point energy unless they say so. PET-MAD ran with D3 dispersion. The slab is Mo24Si60, with its lowest 48 atoms held, in a cell of 1.24 nm² by 27.5 Å, with a dipole correction. Its k-mesh is 2×2 shifted for structures and 3×3 for energies, which are extrapolated from a Gaussian smearing of 0.2 eV. Each energy had a search for lower electronic states. rev-vdW-DF2's also tested for a magnet, and the other methods have spin only where it found one. In a bond or a structure the slab's atoms are marked (s) and the layer's (l), and z is from the slab's highest atom under the layer alone. Atoms count as bonded within 1.22 times the sum of their covalent radii plus 0.1 Å, and hollows of different stacking aren't told apart. Wavenumbers are with the slab held still, so by the reduced mass the stretch of a bond to one of its atoms is too low, by up to about half where that atom is much the lighter. The layer is held still too, so the stretch of a heavy atom's bond to one of its light atoms can be several times too low. The layer's copies are spectators, and whatever the equation names is added to them. Every structure has that same count, which stay whole on the slab but are arranged anew, and its energy is taken against the layer alone, as its own search arranged it, which needn't be the lowest way. What is added can squeeze the spectators into the rest of a small cell, which can cost more than on a wide face at this coverage. Only a metal atom that is added, bare or in a complex, may bond to spectators, and not if one of its ligands is their like. Any other bond to one counts as another species, and so as another step. Whether such a layer would form, or last at a process's temperature, isn't tested here.", "the_layer_alone_in_rev-vdW-DF2": {"copies_by_their_bonds": {"C to 1 Si": 7, "C to 1 Mo and 1 Si; H to 1 Mo": 1}, "it_rebuilds_the_face": "It moves atoms of the slab by up to about 1.2 Å."}, "known_errors": ["Against 9 binding energies of H, O and small molecules on Ru, Rh and Ir, derived from measurements, the mean absolute error was 0.33 eV (29% of the mean size) in rev-vdW-DF2, 0.49 (43%) in r²SCAN+rVV10, 0.33 (29%) in optB88-vdW and 0.29 (25%) in RPBE. In rev-vdW-DF2, all of them were too strong. RPBE's error is mostly that of NH₃ and two alkanes, which it binds too weakly or not at all. In rev-vdW-DF2, 7 differences between them of over 0.2 eV (0.61 on average) were 25% off, and 100% had the right sign. So rev-vdW-DF2 missed our pass mark (0.2 eV and 25%, with differences under 50% off and 85% right in sign). Trends between faces are barely tested. No measured case had a halogen, a precursor or a large ligand, or was on Mo or a compound.", "In all 26 whole reactions that were checked against tabulated enthalpies (of metal halides, carbonyls and RuO₄), all four methods put the way from the gaseous precursor to the film too far uphill, by a mean 1.6 to 1.9 eV a molecule (47% to 57% of the mean size). Their spread doesn't show this error, and how it's shared among the steps is unknown.", "That check is of clean faces. Among spectators only two values were checked, water's binding among O on Ru and CO's barrier to burning among O on Rh (with 0.44 of a layer, against the measured 0.5), and the mean absolute error was 0.18 eV (20% of the mean size) in rev-vdW-DF2, 0.33 (37%) in r²SCAN+rVV10, 0.18 (21%) in optB88-vdW and 0.27 (30%) in RPBE. These are too few for a pass.", "A lower arrangement may exist. A fragment that is no step's reactant has seldom had such a start.", "Of 161 random states and tops on covered faces, a search twice as long from another seed found one lower by over 0.1 eV for 29 (18%), by 1.12 eV at most, and only a higher one for 25. It found one for 1 of the 2 that had none.", "In 14 random cases with no spin in the narrower cells, VASP's r²SCAN+rVV10 gave the saddles' heights over their two ends within 0.008 eV of this program's on average (1.0% of their mean size), and 0.04 eV at worst."], "search": "The learned potential PET-MAD relaxed 112 starts, and then 64 changes to the lowest. The starts brought the free molecule down onto the layer or into a hole in it, or took its poses from the clean face, so a lower form may lie behind a barrier. Some were set aside, as one of the slab's atoms left its site (8 starts); it broke up (8 starts). Another learned potential relaxed the lowest again. DFT relaxed 6 of the proposed structures.", "reaction": "MoF5(g) → MoF5*", "its_energy_eV": {"covered": {"rev-vdW-DF2": -0.98, "r²SCAN+rVV10": -1.8, "optB88-vdW": -1.1, "RPBE": 1.09, "range": "2.89 eV, 233% of their mean size (0.82 eV without RPBE)", "signs": "differ, but only by RPBE's"}, "clean": {"rev-vdW-DF2": -2.75, "r²SCAN+rVV10": -3.41, "optB88-vdW": -2.87, "RPBE": -1.73}}, "rise_from_the_clean_face_eV": {"rev-vdW-DF2": 1.78, "r²SCAN+rVV10": 1.61, "optB88-vdW": 1.78, "RPBE": 2.82, "range": "1.21 eV, 61% of their mean size (0.17 eV without RPBE)", "signs": "agree"}, "entrance": {"about": "A rough estimate of what it costs to get through the layer. PET-MAD pressed the molecule through the layer onto the slab and lifted it off in several ways, and DFT relaxed only the highest point of the lowest one or two, with the height of its centre held and springs that keep its bonds from stretching far, which can raise it. A point whose layer then moved by over 0.8 Å is passed over, so the easiest way in may be lower. It lay 3.1 Å from the slab. That is no saddle, it includes any rearranging of the layer, and the factor has no entropy. The layer moved by up to 0.5 Å in that relaxation, so a point further in may lie higher.", "above_the_free_molecule_eV": {"rev-vdW-DF2": 0.1, "r²SCAN+rVV10": -0.18, "optB88-vdW": -0.08, "RPBE": 1.52, "range": "1.70 eV, 362% of their mean size (0.28 eV without RPBE)", "signs": "differ"}, "°C": [200, 300, 400], "log10_Boltzmann_factor": {"rev-vdW-DF2": [-1.1, -0.9, -0.8], "r²SCAN+rVV10": [0.0, 0.0, 0.0], "optB88-vdW": [0.0, 0.0, 0.0], "RPBE": [-16.2, -13.4, -11.4], "range": [16.2, 13.4, 11.4], "range_without_RPBE": [1.1, 0.9, 0.8]}}, "in_rev-vdW-DF2": {"bonded": "Mo to 1 Mo and 3 Si; F to 1 Si (×3)", "bonded_on_the_clean_face": "Mo to 1 Mo and 2 Si; F to 1 Si (×3)", "bonds_to_the_slab_Å": {"Mo1–Mo(s)": [2.77], "Mo1–Si(s)": [2.89, 3.04, 3.15], "F2–Si(s)": [1.81], "F4–Si(s)": [1.77], "F6–Si(s)": [1.79]}, "own_bonds_Å": {"Mo1–F2": 2.12, "Mo1–F3": 1.91, "Mo1–F4": 2.26, "Mo1–F5": 1.9, "Mo1–F6": 2.15}, "bader_charge_e": -1.95, "bader_charges_e": {"Mo1": 1.8, "F2": -0.81, "F3": -0.61, "F4": -0.85, "F5": -0.64, "F6": -0.83}, "work_function_eV": {"the_layer_alone": 4.03, "with_it": 4.58}, "moment_of_the_cell_μB": 1.84, "to_the_nearest_spectators_Å": ["F5–H(l) 2.06", "F4–H(l) 2.13", "F6–H(l) 2.33"], "structure_Å": "Mo1 0.00 0.00 1.29; F2 1.77 1.17 1.36; F3 0.22 -0.94 2.93; F4 1.64 -1.52 1.01; F5 -1.02 1.45 1.98; F6 -1.84 -1.11 1.29; Mo(s) -0.01 -0.16 -1.48; Si(s) -0.88 2.14 -0.85; Si(s) -2.17 -1.21 -0.46; Si(s) 2.05 1.09 -0.43; Si(s) 2.25 -1.28 -0.64; H(l) -3.05 1.10 1.93; H(l) 0.51 -3.32 1.14; H(l) -3.83 -1.88 2.24"}, "doubts": ["Some of these results are doubtful; see the notes after them."], "notes_on_the_results": {"doubts": ["MoF5*, with the layer, moves an atom of the slab by about 1.23 Å, so it doesn't simply lie on the face as that was cut."]}, "run_times": ["a search for a fragment's layers with the learned potential PET-MAD (156 atoms): 6,639 s on 16 vCPUs (AMD EPYC).", "anneals by molecular dynamics, and relaxations with a learned potential, and not DFT (116 atoms): 93 s on one shared H100.", "relaxations with a learned potential, and not DFT, 2 runs (116 to 122 atoms): 1 to 2 s each on one shared H100.", "rev-vdW-DF2 relaxation of a slab in our DFT code, 11 runs (116 to 122 atoms): 138 to 618 s each on 16 vCPUs (AMD EPYC, Intel Xeon).", "rev-vdW-DF2 single point on a slab in our DFT code, with a search for lower electronic states, 5 runs (116 to 122 atoms): 44 to 336 s each on 16 vCPUs (AMD EPYC, Intel Xeon).", "a search for a fragment's poses with the learned potential PET-MAD (90 atoms): 601 s on 16 vCPUs (AMD EPYC).", "a search for a fragment's poses among spectators with the learned potential PET-MAD (122 atoms): 1,480 s on 16 vCPUs (AMD EPYC).", "r²SCAN+rVV10 single point on a slab in our DFT code, with a search for lower electronic states, 2 runs (116 atoms): 129 to 146 s each on 16 vCPUs (AMD EPYC).", "optB88-vdW single point on a slab in our DFT code, with a search for lower electronic states, 2 runs (116 atoms): 40 to 69 s each on 16 vCPUs (AMD EPYC).", "RPBE single point on a slab in our DFT code, with a search for lower electronic states, 2 runs (116 atoms): 39 to 132 s each on 16 vCPUs (AMD EPYC, Intel Xeon).", "rev-vdW-DF2 single point on a slab in our DFT code, with a search for lower electronic states, 2 runs (122 atoms): 182 to 351 s each on 32 vCPUs (AMD EPYC, Intel Xeon).", "rev-vdW-DF2 force constants of an adsorbate by finite differences in our DFT code (122 atoms): 770 s on 16 vCPUs (AMD EPYC).", "r²SCAN+rVV10 single point on a slab in our DFT code, with a search for lower electronic states, 2 runs (122 atoms): 249 to 291 s each on 32 vCPUs (AMD EPYC).", "optB88-vdW single point on a slab in our DFT code, with a search for lower electronic states, 2 runs (122 atoms): 148 to 285 s each on 32 vCPUs (AMD EPYC, Intel Xeon).", "RPBE single point on a slab in our DFT code, with a search for lower electronic states, 2 runs (122 atoms): 113 to 130 s each on 32 vCPUs (AMD EPYC).", "rev-vdW-DF2 relaxation with a molecule's height held in our DFT code, with the learned potential PET-MAD choosing the steps, 2 runs (122 atoms): 198 to 239 s each on 16 vCPUs (AMD EPYC)."]}